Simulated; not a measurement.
{"formula": "KRhF6", "space_group": "R-3", "property": "altermagnetism and spin splitting", "method": {"name": "r²SCAN", "program": "dft", "known_error": "Its classing of a given order agreed with a second analysis for all 137 antiferromagnets in our tests, so it is as sure as the calculated order and structure."}, "notes": ["These values belong to the calculated collinear order, which may well not be the real one, and another order would have others.", "The remaining notes are on the crystal's structure and ground state.", "r²SCAN can choose the wrong magnetic order, or give one to a crystal that really has none."], "caution": "The crystal's structure or ground state is in some doubt; see the notes after the results.", "structure": {"cell": {"a": 7.405, "c": 7.244}, "sites": [["K", "3a", 0, 0, 0], ["Rh", "3b", 0, 0, 0.5], ["F", "18f", 0.0639, 0.2288, 0.651]], "relaxed_in": "r²SCAN", "starting_structure": "a calculated one from the Materials Project"}, "values": {"is_altermagnet": false, "largest_spin_moment_within_a_sphere_μB": 1.0}, "ground_state": {"method": "r²SCAN", "program": "dft", "energy_above_hull_meV_per_atom": 0, "magnetic_order": "antiferromagnetic"}, "notes_on_the_results": {"notes": ["In the calculated order, spins are opposed in 2/3 of the Rh–Rh pairs at 4.91 Å and in 2/3 at 6.45 Å. The real crystal's pattern can be another.", "It isn't an altermagnet, since a translation takes one spin's atoms to the other's, which makes the two spins' bands the same at every k-point. None of the orders that were searched is one.", "The remaining notes are on the crystal's structure and ground state.", "In its magnetic order, a distortion strains the crystal by up to 1.1% and shifts atoms by up to 0.03 Å, which is averaged out in the structure that is given.", "Without a U, the gap in r²SCAN of a compound with moments on an open d shell can be several times too narrow.", "The ground state leaves out spin–orbit coupling, which is strong on Rh, and can change or remove the moments, and with them the order and any gap."]}}